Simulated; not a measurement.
{"formula": "Ni6InAl", "space_group": "P4/mmm", "property": "plasma frequency and Fermi velocity", "method": {"name": "r²SCAN", "program": "The DFT code and BoltzTraP2 26.3.1", "known_error": "In our tests on 28 metals, its plasma frequencies missed the measured ones by 13% in the median and were mostly too high, most of all in the magnets Fe and FeSn, at 1.7 and 2.6 times the measured."}, "notes": ["BoltzTraP2 interpolated the bands from 500 irreducible k-points. The sums over the Fermi surface are at 300 K, without spin–orbit coupling. The plasma frequency is Drude's, unscreened. All electrons are taken to have one mean free path λ, which isn't calculated. Correlations that make electrons heavier are left out.", "These are the figures of the magnetic order that is given, and can change much with that order.", "The remaining notes are on the crystal's structure and ground state.", "r²SCAN can give a metal moments that are too large, or that the real one lacks, and can choose the wrong order."], "structure": {"cell": {"a": 3.621, "c": 7.203}, "sites": [["Ni", "1a", 0, 0, 0], ["Ni", "1b", 0, 0, 0.5], ["Ni", "4i", 0, 0.5, 0.2657], ["In", "1c", 0.5, 0.5, 0], ["Al", "1d", 0.5, 0.5, 0.5]], "relaxed_in": "r²SCAN", "starting_structure": "a calculated one from the Alexandria database"}, "values": {"plasma_frequency_eV": 4.27, "rms_fermi_velocity_1e5_m_per_s": 3.91, "resistivity_times_mean_free_path_1e-16_ohm_m2": 12.4, "lowest_plasma_frequency_eV": 4.11, "highest_plasma_frequency_eV": 4.35, "resistivity_times_mean_free_path_along_best_axis_1e-16_ohm_m2": 11.9, "resistivity_times_mean_free_path_along_worst_axis_1e-16_ohm_m2": 13.6, "spin_polarisation_of_current_percent": 11}, "ground_state": {"method": "r²SCAN", "program": "dft", "energy_above_hull_meV_per_atom": 41, "magnetic_order": "ferromagnetic"}, "notes_on_the_results": {"notes": ["The plasma frequency is 4.35 eV in the ab plane and 4.11 along c, with a root mean square of 4.27.", "The resistivity times λ is 11.9 × 10⁻¹⁶ Ω m² in the ab plane and 13.6 along c, with a harmonic mean of 12.4.", "The mean plasma frequency is 3.19 eV for the majority spin and 2.84 eV for the minority spin, which add in squares. In these sums the two spins have 0.11 and 0.43 states per eV and atom, with root-mean-square velocities of 6.40 and 2.92 × 10⁵ m/s. With one relaxation time, the current's spin polarisation is 11%, in favour of the majority spin."]}, "run_times": {"this_property": ["r²SCAN single point with band energies, 5 runs (8 atoms, 968 k-points, spin-polarised): from 12 s (bands at 90 k-points) to 23 s (bands at 320 k-points) on 16 vCPUs, summing to 89 s.", "BoltzTraP2, band interpolation and Boltzmann transport, 3 runs (8 atoms, 18 bands): from 11 s (90 irreducible k-points) to 21 s (500 irreducible k-points) on 4 vCPUs (AMD EPYC), summing to 45 s.", "Together these used 27 vCPU-minutes."]}}